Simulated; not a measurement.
{"formula": "Sb8Se9S3", "space_group": "P-1", "property": "lattice thermal conductivity", "of": {"temperature_K": 300}, "method": {"name": "the phonons' Boltzmann equation with three-phonon, four-phonon and isotope scattering, and wave-like tunnelling between branches, on forces from r²SCAN+rVV10", "program": "The DFT code, phono3py 4.13 and FourPhonon 1.3, with our own scripts for the force constants", "known_error": "Our test against measurement left out runs that failed such a check."}, "notes": ["The conductivity is the ordered model's. Scattering by disorder is left out, so the disordered alloy's may be several times lower, above all where it mixes unlike masses.", "An element's sites are numbered in the order in which the structure lists them.", "Wavevectors q are in the reciprocal axes of the conventional cell.", "The values leave out spin–orbit coupling.", "The remaining notes are on the crystal's structure and ground state.", "Without spin–orbit coupling, a narrow gap in r²SCAN+rVV10 of a compound of Sb, Te, Hg or Tl can be too wide as well as too narrow."], "caution": "Some of these results are doubtful; see the notes after them.", "values": {"conductivity_W_per_m_K": null}, "structure": {"cell": {"a": 7.898, "b": 11.54, "c": 12.559, "alpha": 90.37, "beta": 108.2, "gamma": 90.02}, "sites": [["Sb", "2i", 0.0493, 0.0288, 0.3581], ["Sb", "2i", 0.1053, 0.171, 0.9699], ["Sb", "2i", 0.1381, 0.6721, 0.5292], ["Sb", "2i", 0.1985, 0.5413, 0.1464], ["Sb", "2i", 0.3139, 0.4683, 0.8601], ["Sb", "2i", 0.3562, 0.3255, 0.4668], ["Sb", "2i", 0.3852, 0.8298, 0.0282], ["Sb", "2i", 0.4452, 0.9642, 0.6465], ["Se", "2i", 0.0241, 0.306, 0.7915], ["Se", "2i", 0.0596, 0.4459, 0.3689], ["Se", "2i", 0.098, 0.6306, 0.9469], ["Se", "2i", 0.2277, 0.8086, 0.7103], ["Se", "2i", 0.2669, 0.1867, 0.2876], ["Se", "2i", 0.3109, 0.0521, 0.8715], ["Se", "2i", 0.3503, 0.8682, 0.4486], ["Se", "2i", 0.4382, 0.5566, 0.6272], ["Se", "2i", 0.4806, 0.6962, 0.2111], ["S", "2i", 0.1478, 0.1194, 0.5452], ["S", "2i", 0.1834, 0.9383, 0.1169], ["S", "2i", 0.3996, 0.382, 0.0477]], "relaxed_in": "r²SCAN+rVV10", "starting_structure": "an ordered model of a disordered alloy, made by putting other elements into a structure from the Materials Project or the Crystallography Open Database and relaxing it with the learned potential PET-OMat"}, "ground_state": {"method": "r²SCAN+rVV10", "program": "dft", "energy_above_hull_meV_per_atom": 3, "magnetic_order": "none"}, "notes_on_the_results": {"notes": ["The conductivity isn't settled, since much of the heat would pass by tunnelling between modes, which this method overestimates in a crystal of weakly bound layers, chains or molecules.", "The solution itself came to 0.92 W/(m K), as a mean over directions. That and the figures below may be far off, and count as no values. The force constants were fitted to the forces in 142 randomly displaced supercells, with Born charges found by perturbation theory with r²SCAN.", "By direction, the solution came to 1.70 W/(m K) along a, 0.67 along b and 0.51 along c, and its principal values are 0.38, 0.67 and 1.70. The lowest lies along the normal to a and b. The lowest isn't settled, since much of it is tunnelling between modes, which this method overestimates across weakly bound layers or chains. The middle principal value, 0.67, may be too high, since 37% of it is tunnelling between modes, which this method overestimates across weakly bound chains or molecules.", "The heat capacity is 1.46 MJ/(m³ K). In displacements as large as classical thermal motion's, the cubic forces are 19% of the harmonic ones. The strongest bonds set that figure, which says little of a loosely held atom. Over all the modes, most of which carry little heat, the phonons' widths are on average 5.2% of their frequencies. Four-phonon collisions make 11% of the scattering of those that carry the heat.", "Half of the heat is carried by phonons below 25 cm⁻¹, and nine tenths below 67, in a spectrum that reaches 318 and whose widest gap runs from 281 to 311. Half is carried by free paths of over 21 nm, in modes that hold 0.59% of the heat capacity. Half is carried by phonons that are faster than 1.6 km/s, and half by those that live longer than 13 ps. These medians follow whichever modes still carry the heat, so more scattering can raise them.", "By frequency, in steps of 10 cm⁻¹ from zero, the shares of the heat are 6, 27, 36, 12, 5, 2, 3, 3 and 1%, with 5% above 90. By branch, counted from the lowest at each wavevector, the first 6 carry 25, 22, 17, 9, 7 and 1%, and the other 114 together 20%.", "These are the 8 modes with the largest shares of the heat on this mesh of 105 wavevectors, each with its number of equivalent wavevectors, its frequency, speed and lifetime, and their joint share: branch 3 at q = (1/7, 0, 0), ×2, 23 cm⁻¹, 3.6 km/s, 27 ps, 6.3%; branch 3 at q = (1/7, 0, −1/3), ×2, 25 cm⁻¹, 2.8 km/s, 16 ps, 3.4%; branch 2 at q = (1/7, 0, 0), ×2, 13 cm⁻¹, 2.1 km/s, 36 ps, 2.8%; branch 2 at q = (0, 1/5, 0), ×2, 12 cm⁻¹, 1.8 km/s, 50 ps, 2.8%; branch 1 at q = (0, 1/5, 0), ×2, 10 cm⁻¹, 1.7 km/s, 56 ps, 2.5%; branch 1 at q = (1/7, 0, 0), ×2, 8 cm⁻¹, 1.6 km/s, 53 ps, 2.5%; branch 4 at q = (0, 0, 1/3), ×2, 21 cm⁻¹, 1.9 km/s, 20 ps, 1.9%; branch 2 at q = (1/7, 0, −1/3), ×2, 16 cm⁻¹, 1.8 km/s, 22 ps, 1.8%. The modes nearest Γ also stand for the longer waves that the mesh misses, so their shares, and those of the lowest frequencies, depend on the mesh.", "It would be 9% higher without four-phonon scattering, the same with one isotope of each element, and the same by relaxation times, which treat every collision as resisting the flow. Tunnelling between modes gives 32% of it, or 0.29 W/(m K), which is left out of the shares of the heat above. Our own correction for the longest sound waves, which phono3py's mesh samples poorly, gives 12% of the conductivity. In grains of 100 nm, whose walls scatter every phonon, it is 0.77 W/(m K), or 84% as much. Of the heat in those grains, tunnelling aside, half is carried below 26 cm⁻¹ and nine tenths below 75, and the lowest three branches carry 57%. Tunnelling isn't calculated again for the mean values without four-phonon scattering, with one isotope of each element and in grains, but is held at 0.29 W/(m K).", "By the fitted force constants, the lowest optical mode at Γ is 19 cm⁻¹, moving the atoms mostly along a, with 61% of its kinetic energy on Sb and 34% on Se; and the lowest mode of the waves that double the cell, at q = (0, 0, 1/2), is 13 cm⁻¹, moving the atoms mostly along a, with 58% of its kinetic energy on Sb (18% on Sb8 and 17% on Sb1) and 39% on Se. Under 40 cm⁻¹ the fit can be off by tens of cm⁻¹, and can hide a weak instability.", "At 300 K its phonons are strongly damped. Heat then also shifts their frequencies, which is left out, and can change the value by a third or more.", "A separate calculation of its harmonic spectrum, by frozen waves, found no imaginary mode at its own wavevectors."]}, "run_times": {"this_property": ["Drawing of randomly displaced supercells: 8 s on 4 vCPUs (Intel Xeon).", "r²SCAN+rVV10 single point, 146 runs: from 26 s (120 atoms, 2 k-points) to 3.7 min (200 atoms, 2×2×2 k-mesh) on 16 vCPUs (AMD EPYC), summing to 2.6 h.", "r²SCAN DFPT permittivity and Born charges with their ground state (40 atoms, 24 k-points, further k-points of its own for the field's response): 11 min on 16 vCPUs (AMD EPYC).", "phono3py and FourPhonon, phonon Boltzmann transport with three-phonon scattering and randomly sampled four-phonon processes, after a fit of force constants to given forces (40 atoms, 105 three-phonon q-points): 62 min on 16 vCPUs (Intel Xeon).", "Together these used 62 vCPU-hours."]}}